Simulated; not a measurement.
{"formula": "C2H12F6N6Zr", "space_group": "P-1", "property": "band gap", "method": {"name": "HSE06, without phonons or spin–orbit coupling, but for the values that name the coupling", "program": "dft", "known_error": "In our tests on crystals of molecules or rare-gas atoms, HSE06's gap was 2 to 4.6 eV narrower than our G₀W₀'s and 3.8 narrower than one measured band gap, though 0.3 above one edge of absorption."}, "notes": ["Coordinates of k are in the reciprocal axes of the conventional cell."], "caution": "The crystal's structure or ground state is in some doubt; see the notes after the results.", "structure": {"cell": {"a": 8.028, "b": 8.363, "c": 9.782, "alpha": 103.09, "beta": 108.13, "gamma": 118.72}, "sites": [["Zr", "2i", -0.0072, 0.3427, 0.3322], ["C", "2i", 0.2249, 0.35, 0.9236], ["C", "2i", 0.3376, 0.0413, 0.3418], ["N", "2i", 0.213, 0.9954, 0.4107], ["N", "2i", 0.1894, 0.2127, 0.9791], ["N", "2i", 0.1968, 0.4908, 0.9807], ["N", "2i", 0.2902, 0.3481, 0.8139], ["N", "2i", 0.3891, 0.9183, 0.2919], ["N", "2i", 0.4031, 0.2065, 0.3174], ["H", "2i", 0.1792, 0.0934, 0.4489], ["H", "2i", 0.1781, 0.8823, 0.4442], ["H", "2i", 0.1145, 0.2025, 0.0467], ["H", "2i", 0.1906, 0.0934, 0.9291], ["H", "2i", 0.1841, 0.5082, 0.0821], ["H", "2i", 0.2724, 0.2196, 0.7552], ["H", "2i", 0.2952, 0.4397, 0.761], ["H", "2i", 0.2503, 0.6095, 0.9535], ["H", "2i", 0.3384, 0.7923, 0.3111], ["H", "2i", 0.4841, 0.029, 0.7303], ["H", "2i", 0.4021, 0.3172, 0.3842], ["H", "2i", 0.4891, 0.7516, 0.7242], ["F", "2i", -0.0876, 0.1782, 0.107], ["F", "2i", 0.1004, 0.6445, 0.4784], ["F", "2i", 0.1961, 0.9534, 0.7026], ["F", "2i", 0.233, 0.5396, 0.2973], ["F", "2i", 0.2825, 0.6794, 0.7819], ["F", "2i", 0.2327, 0.3544, 0.4937]], "relaxed_in": "r²SCAN+rVV10", "starting_structure": "a calculated one from the Materials Project"}, "values": {"band_gap_eV": 6.57, "gap_type": "indirect, but nearly direct", "valence_top_at": "zone-boundary point k = (−0.5, 0.5, 0.5)", "conduction_bottom_at": "Γ", "least_direct_gap_eV": 6.59, "least_direct_gap_at": "zone-boundary point k = (−0.5, 0.5, 0.5)", "band_gap_with_spin_orbit_eV": 6.57}, "ground_state": {"method": "r²SCAN+rVV10", "program": "dft", "energy_above_hull_meV_per_atom": 0, "band_gap_eV": 5.41, "magnetic_order": "none"}, "notes_on_the_results": {"notes": ["Spin–orbit coupling doesn't change the gap in r²SCAN on this structure, and so is taken not to change HSE06's.", "The remaining notes are on the crystal's structure and ground state.", "The crystal's relaxation moved far from the starting structure."]}, "run_times": {"this_property": ["HSE06 single point with band energies (54 atoms, 18 k-points, bands at 7 k-points): 87 s on 16 vCPUs (Intel Xeon).", "r²SCAN single point, 2 runs (54 atoms): 20 s (3×3×3 k-mesh) and 34 s (100 k-points) on 16 vCPUs (Intel Xeon).", "r²SCAN single point with band energies, 3 runs (54 atoms, 3×3×3 k-mesh): from 13 s (bands at 15 k-points) to 36 s (bands at 107 k-points) on 16 vCPUs (Intel Xeon), summing to 79 s.", "r²SCAN+SOC single point with band energies (54 atoms, 3×3×3 k-mesh, with a search for the band edges over many further k-points): 56 s on 16 vCPUs (Intel Xeon).", "Together these used 74 vCPU-minutes.", "Of these, the runs added for a study of the band edges with spin–orbit coupling (methods run: r²SCAN, r²SCAN+SOC) used 50 vCPU-minutes.", "A calculation may also rest on runs that weren't added for it."]}}